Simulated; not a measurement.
{"formula": "V2MoO8", "space_group": "Cmm2", "property": "vacancy", "of": {"defect": "O vacancy", "site": ["O", "4e", 0, 0.1869, 0.6101], "charge": 0}, "method": {"name": "r²SCAN+rVV10 supercell, relaxed in a fixed cell", "program": "dft", "known_error": "In 25 pure metals the vacancy's energy was 0.3 eV from the measured one on average and up to 1.1 eV off, and O's in twelve oxides 0.8 eV and up to 1.9; no alloy or metallic compound was checked, and of magnetic compounds only two oxides, whose O vacancies were 0.3 and 0.9 eV too high."}, "notes": ["It is in a supercell of 99 atoms that repeats every 10.9 Å.", "In the compound the chemical potential of O is at most its element's, and wherever it is lower, the vacancy costs less by as much.", "This functional tends to spread electrons that may really be localised, with a distortion and a deep level, and no starting structure was made to localise a single one.", "Only the neutral defect was calculated, though in a crystal with a gap a charged one may cost less.", "An element's sites are numbered in the order in which the structure lists them.", "The remaining notes are on the crystal's structure and ground state.", "A real form can lie above another if it is made at high pressure or temperature. DFT can also misrank two forms, as r²SCAN puts rutile above anatase, and hcp Co above bcc.", "The gap in r²SCAN+rVV10 is typically 20 to 30% too narrow, by our tests."], "caution": "Some of these results are doubtful; see the notes after them.", "structure": {"cell": {"a": 3.641, "b": 19.144, "c": 4.062}, "sites": [["V", "4e", 0, 0.1878, 0], ["Mo", "2a", 0, 0, 0.0238], ["O", "2a", 0, 0, 0.6062], ["O", "2b", 0, 0.5, 0.1215], ["O", "4e", 0, 0.0978, 0.0993], ["O", "4e", 0, 0.1869, 0.6101], ["O", "4e", 0, 0.291, 0.0839]], "relaxed_in": "r²SCAN+rVV10", "starting_structure": "a calculated one from the Materials Project"}, "values": {"formation_energy_with_its_atom_put_in_its_element_eV": 0.47, "the_same_with_no_atom_moved_eV": 3.48, "element_as": "O₂ molecules", "change_of_net_moment_muB": 0.0}, "ground_state": {"method": "r²SCAN+rVV10", "program": "dft", "energy_above_hull_meV_per_atom": 44, "magnetic_order": "none"}, "notes_on_the_results": {"notes": ["Another defect let the crystal relax to a form that is 2 meV per atom lower, so the crystal is unstable at 0 K, and these numbers are for the undistorted form.", "Of the sites that DFT relaxed, the cheapest is O4.", "Relaxing moves the nearest atom, V, by 0.86 Å outwards. The distances that shorten by 0.4 Å or more, to under 3.6 Å, are 1 O–V from 2.48 to 1.64 Å, 1 O–V from 2.48 to 1.90 Å, 1 V–V from 4.06 to 3.56 Å and 2 O–V from 3.90 to 3.40 Å.", "The crystal's gap in r²SCAN+rVV10 is 1.16 eV, and the vacancy leaves 2.0 electrons in the conduction band or near it. Electrons or holes crowd the band of so small a cell, and an estimate of that, 0.24 eV, has been taken off the energy. Even so, the vacancy's energy can lie 0.5 eV from a lone one's.", "A learned potential (PET-OMat) gave DFT its first guess, and found no other low minimum by pushing the atoms around this vacancy. From the undistorted crystal, DFT reached the same energy. O3 doesn't count, since on relaxing a neighbour moves into the vacancy. Further sites were relaxed only with that potential, which puts O1, O2 and O5 higher, though it can misrank them.", "The remaining notes are on the crystal's structure and ground state.", "Another structure of this formula, one from the Materials Project in space group Cm, lies 17 meV per atom below the crystal."]}, "run_times": {"this_property": ["The learned potential PET-OMat, relaxations of a supercell with a vacancy (98 atoms, 5 defect positions): 3.7 min on 16 vCPUs (Intel Xeon).", "r²SCAN+rVV10 relaxation in a fixed cell, 5 runs (6 k-points): from 58 s (98 atoms, 7 steps) to 2.3 min (98 atoms, 17 steps) on 16 vCPUs (AMD EPYC), summing to 8.0 min.", "r²SCAN+rVV10 single point, 11 runs (98 atoms): from 28 s (6 k-points) to 90 s (3×3×3 k-mesh) on 16 vCPUs (AMD EPYC), summing to 11 min.", "r²SCAN+rVV10 single point, 4 runs: from 10 s (11 atoms, 54 k-points) to 6.5 min (98 atoms, 6 k-points, spin-polarised) on 4 vCPUs, summing to 11 min.", "Together these used 6.8 vCPU-hours.", "Its runs, timed or not, include those on the perfect crystal, but not any shared ones behind its element's energy."]}}